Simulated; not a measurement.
{"material": "monolayer MoSi₂N₄ on Ta(100)", "family": "contacts to monolayer semiconductors", "design": {"channel": "MoSi2N4", "contact": "Ta", "face": "(100)"}, "system": "monolayer MoSi₂N₄ on Ta(100)", "channel": "MoSi₂N₄", "contact": "Ta", "contact_structure": "bcc", "contact_face": "(100)", "method": "One unstrained sheet on a slab of the contact, relaxed in r²SCAN+rVV10 by our DFT code, with 0.1 eV of Gaussian smearing, from a structure that the learned potential PET-MAD had chosen and relaxed. The free sheet's HSE06 band edges, with spin–orbit shifts from r²SCAN in VASP, are placed by the electrostatic potential at the sheet's innermost atoms. The values are the cells' weighted mean.", "check_against_measurements": {"summary": "Against published spectra of 18 monolayers on clean conductors (such as those of Bruix et al.), hole barriers were 0.20 eV off (root mean square, and 0.64 at worst), and the change from one channel to another 0.13 eV off, while three monolayer transistors' electron barriers (Xing et al. and Liu et al.) were 0.16 to 0.63 eV under the calculated ones. The change from one contact to another is much less sure: in those spectra it was 0.23 eV off, no better than predicting no change (0.20), and in devices, mostly of thicker flakes that were calculated as one sheet, it was 0.34 eV off against 0.42, a gain that rests on one laboratory's series, with only 5 of 14 large calculated changes measured at half their size or more. One more measured contact gave no result, as its relaxation didn't settle. A later comparison, with one spectrum each of MoSSe, WSSe, PtTe₂, phosphorene, arsenene and PbI₂ (such as that of Sakano et al.), was worse: their hole barriers were 0.38 eV off (0.73 for phosphorene), and a change of channel 0.41 eV, against 0.73 for predicting none. Beyond those, only the dichalcogenides of Mo and W, PtSe₂, InSe and GaSe were compared. The other properties, the metallic compounds and most of the other contacts weren't.", "properties": {"electron barrier": {"bar": "missed, with an error of 0.23 eV in a change of contact in spectra, against 0.20 for predicting no change, though it met the bar in devices and, over all the spectra, for a change of channel", "least_change_taken_as_resolved": "0.45 eV"}, "hole barrier": {"bar": "missed, with an error of 0.23 eV in a change of contact in spectra, against 0.20 for predicting no change, though it met the bar in devices and, over all the spectra, for a change of channel", "least_change_taken_as_resolved": "0.45 eV"}}, "failed": {"a barrier's change between two contacts, against spectra": "an error in a change of 0.23 eV, against a bar of 0.40 and 0.20 for predicting no change, though it beat that against devices"}}, "limits": "This is an ideal, clean and static contact to an undoped sheet, unlike a metal that is evaporated straight onto one. The free sheet's edges are moved rigidly, which leaves out the contact's screening of the gap and the mixing of their states. Barriers read from transistors can be far lower. Only pure Fe, Co and Ni have spin, and no charge density wave is looked for, though a contact's free top layer can relax into one. The sheet can shift one thin slab's work function by up to about 0.3 eV.", "caution": "Some of these results are doubtful; see the notes after them.", "definitions": "The electron barrier is the sheet's conduction edge less the Fermi level, and the hole barrier the Fermi level less its valence edge. The spacing is between the two facing planes of atoms. The work of separation parts the two without letting either relax.", "free_sheet": {"structure": "MoSi₂N₄ type (α₁)", "lattice_A": [2.889, 2.889], "ionisation_energy_eV": 5.873, "electron_affinity_eV": 3.496}, "values": {"electron_barrier_eV": -0.024, "hole_barrier_eV": 2.401, "work_function_of_slab_underside_eV": 3.929, "vacuum_level_change_on_adding_sheet_eV": -0.489, "rigid_work_of_separation_J_per_m2": 0.891, "spacing_between_outer_planes_A": 2.515}, "cells": [{"contact_thickness": "5 planes", "contact_strains": [0.0186, -0.0199], "area_A2": 108.44, "weight": 0.5, "values": {"electron_barrier_eV": -0.025, "hole_barrier_eV": 2.402, "work_function_of_slab_underside_eV": 3.918, "vacuum_level_change_on_adding_sheet_eV": -0.478, "rigid_work_of_separation_J_per_m2": 0.858, "spacing_between_outer_planes_A": 2.515}, "largest_force_eV_per_A": 0.03, "structure_from_learned_potential": {"cell_A": [[-2.889, 10.009, 0.0], [-10.113, -2.502, 0.0], [0.0, 0.0, 29.763]], "symbols": ["Mo", "N", "Si", "N", "N", "Si", "N", "Mo", "N", "Si", "N", "N", "Si", "N", "Mo", "N", "Si", "N", "N", "Si", "N", "Mo", "N", "Si", "N", "N", "Si", "N", "Mo", "N", "Si", "N", "N", "Si", "N", "Mo", "N", "Si", "N", "N", "Si", "N", "Mo", "N", "Si", "N", "N", "Si", "N", "Mo", "N", "Si", "N", "N", "Si", "N", "Mo", "N", "Si", "N", "N", "Si", "N", "Mo", "N", "Si", "N", "N", "Si", "N", "Mo", "N", "Si", "N", "N", "Si", "N", "Mo", "N", "Si", "N", "N", "Si", "N", "Mo", "N", "Si", "N", "N", "Si", "N", "Mo", "N", "Si", "N", "N", "Si", "N", "Mo", "N", "Si", "N", "N", "Si", "N", "Ta", "Ta", "Ta", "Ta", "Ta", "Ta", "Ta", "Ta", "Ta", "Ta", "Ta", "Ta", "Ta", "Ta", "Ta", "Ta", "Ta", "Ta", "Ta", "Ta", "Ta", "Ta", "Ta", "Ta", "Ta", "Ta", "Ta", "Ta", "Ta", "Ta", "Ta", "Ta", "Ta", "Ta", "Ta", "Ta", "Ta", "Ta", "Ta", "Ta", "Ta", "Ta", "Ta", "Ta", "Ta", "Ta", "Ta", "Ta", "Ta", "Ta"], "positions_A": [[-17.564, 4.272, 19.21], [-17.573, 5.938, 20.476], [-17.569, 5.934, 22.218], [-16.128, 5.1, 22.73], [-17.563, 5.954, 17.91], [-17.562, 5.954, 16.22], [-16.084, 5.146, 15.64], [-19.009, 6.773, 19.21], [-19.011, 8.438, 20.474], [-19.011, 8.436, 22.216], [-17.57, 7.601, 22.725], [-19.021, 8.451, 17.914], [-19.023, 8.454, 16.229], [-17.547, 7.653, 15.632], [-20.453, 9.271, 19.226], [-20.45, 10.94, 20.485], [-20.454, 10.938, 22.225], [-19.012, 10.101, 22.727], [-20.472, 10.938, 17.945], [-20.473, 10.941, 16.268], [-19.014, 10.148, 15.637], [-14.686, 4.268, 19.262], [-14.688, 5.939, 20.515], [-14.68, 5.939, 22.249], [-13.234, 5.108, 22.759], [-14.683, 5.932, 18.007], [-14.641, 5.938, 16.33], [-13.218, 5.086, 15.82], [-16.129, 6.774, 19.238], [-16.135, 8.439, 20.499], [-16.126, 8.44, 22.237], [-14.681, 7.61, 22.751], [-16.112, 8.441, 17.958], [-16.08, 8.441, 16.272], [-14.628, 7.588, 15.757], [-17.569, 9.277, 19.215], [-17.58, 10.937, 20.489], [-17.571, 10.939, 22.229], [-16.128, 10.108, 22.744], [-17.55, 10.95, 17.922], [-17.537, 10.95, 16.227], [-16.062, 10.109, 15.686], [-19.01, 11.779, 19.21], [-19.023, 13.441, 20.484], [-19.015, 13.44, 22.225], [-17.573, 12.607, 22.737], [-18.995, 13.461, 17.915], [-18.997, 13.458, 16.221], [-17.516, 12.636, 15.655], [-11.781, 4.268, 19.271], [-11.779, 5.94, 20.523], [-11.786, 5.939, 22.258], [-10.337, 5.105, 22.75], [-11.773, 5.943, 18.001], [-11.802, 5.937, 16.32], [-10.376, 5.084, 15.68], [-13.229, 6.769, 19.273], [-13.227, 8.441, 20.526], [-13.23, 8.442, 22.26], [-11.781, 7.609, 22.754], [-13.227, 8.441, 18.023], [-13.241, 8.454, 16.35], [-11.837, 7.602, 15.707], [-14.679, 9.269, 19.274], [-14.678, 10.942, 20.53], [-14.677, 10.944, 22.262], [-13.228, 10.112, 22.759], [-14.687, 10.937, 18.041], [-14.675, 10.96, 16.373], [-13.28, 10.112, 15.775], [-16.129, 11.771, 19.273], [-16.127, 13.444, 20.527], [-16.123, 13.446, 22.259], [-14.676, 12.614, 22.763], [-16.135, 13.436, 18.038], [-16.102, 13.454, 16.368], [-14.694, 12.607, 15.83], [-8.894, 4.266, 19.246], [-8.889, 5.938, 20.492], [-8.896, 5.935, 22.232], [-7.453, 5.098, 22.731], [-8.911, 5.924, 17.956], [-8.905, 5.908, 16.279], [-7.451, 5.101, 15.664], [-10.337, 6.769, 19.251], [-10.331, 8.441, 20.494], [-10.339, 8.438, 22.234], [-8.895, 7.603, 22.731], [-10.346, 8.422, 17.948], [-10.352, 8.398, 16.266], [-8.891, 7.566, 15.649], [-11.779, 9.271, 19.255], [-11.775, 10.941, 20.505], [-11.784, 10.941, 22.243], [-10.337, 10.106, 22.734], [-11.782, 10.932, 17.964], [-11.806, 10.907, 16.28], [-10.356, 10.065, 15.65], [-13.224, 11.774, 19.264], [-13.222, 13.444, 20.518], [-13.23, 13.444, 22.254], [-11.782, 12.609, 22.743], [-13.217, 13.447, 17.987], [-13.248, 13.425, 16.302], [-11.81, 12.574, 15.666], [-5.672, 8.195, 13.309], [-3.821, 5.487, 13.322], [-1.891, 2.723, 13.38], [0.004, -0.02, 13.381], [-8.395, 6.608, 13.362], [-6.473, 3.686, 13.369], [-4.63, 0.9, 13.331], [-11.067, 4.774, 13.325], [-9.21, 2.086, 13.309], [-7.35, -0.618, 13.324], [-3.326, 7.772, 11.854], [-1.449, 4.984, 11.866], [-9.668, -0.278, 11.883], [-10.684, 7.009, 11.873], [-6.073, 5.995, 11.853], [-4.195, 3.257, 11.87], [-2.323, 0.524, 11.867], [-8.807, 4.277, 11.856], [-6.937, 1.522, 11.829], [-5.058, -1.254, 11.827], [-11.124, 4.754, 10.123], [-9.246, 2.002, 10.123], [-7.368, -0.751, 10.123], [-8.379, 6.506, 10.123], [-3.756, 5.505, 10.123], [-1.878, 2.752, 10.123], [0.0, 0.0, 10.123], [-6.501, 3.753, 10.123], [-4.623, 1.001, 10.123], [-5.634, 8.257, 10.123], [-8.812, 4.254, 8.441], [-6.934, 1.501, 8.441], [-5.056, -1.251, 8.441], [-6.068, 6.005, 8.441], [-1.445, 5.004, 8.441], [-9.679, -0.25, 8.441], [-10.69, 7.006, 8.441], [-4.19, 3.253, 8.441], [-2.311, 0.5, 8.441], [-3.323, 7.757, 8.441], [-6.501, 3.753, 7.0], [-4.623, 1.001, 7.0], [-5.634, 8.257, 7.0], [-3.756, 5.505, 7.0], [-9.246, 2.002, 7.0], [-7.368, -0.751, 7.0], [-8.379, 6.506, 7.0], [-1.878, 2.752, 7.0], [0.0, 0.0, 7.0], [-11.124, 4.754, 7.0]]}, "structure_after_dft": {"cell_A": [[-2.889, 10.009, 0.0], [-10.113, -2.502, 0.0], [0.0, 0.0, 29.763]], "symbols": ["Mo", "N", "Si", "N", "N", "Si", "N", "Mo", "N", "Si", "N", "N", "Si", "N", "Mo", "N", "Si", "N", "N", "Si", "N", "Mo", "N", "Si", "N", "N", "Si", "N", "Mo", "N", "Si", "N", "N", "Si", "N", "Mo", "N", "Si", "N", "N", "Si", "N", "Mo", "N", "Si", "N", "N", "Si", "N", "Mo", "N", "Si", "N", "N", "Si", "N", "Mo", "N", "Si", "N", "N", "Si", "N", "Mo", "N", "Si", "N", "N", "Si", "N", "Mo", "N", "Si", "N", "N", "Si", "N", "Mo", "N", "Si", "N", "N", "Si", "N", "Mo", "N", "Si", "N", "N", "Si", "N", "Mo", "N", "Si", "N", "N", "Si", "N", "Mo", "N", "Si", "N", "N", "Si", "N", "Ta", "Ta", "Ta", "Ta", "Ta", "Ta", "Ta", "Ta", "Ta", "Ta", "Ta", "Ta", "Ta", "Ta", "Ta", "Ta", "Ta", "Ta", "Ta", "Ta", "Ta", "Ta", "Ta", "Ta", "Ta", "Ta", "Ta", "Ta", "Ta", "Ta", "Ta", "Ta", "Ta", "Ta", "Ta", "Ta", "Ta", "Ta", "Ta", "Ta", "Ta", "Ta", "Ta", "Ta", "Ta", "Ta", "Ta", "Ta", "Ta", "Ta"], "positions_A": [[-17.574, 4.033, 19.267], [-17.585, 5.705, 20.504], [-17.576, 5.698, 22.241], [-16.136, 4.863, 22.754], [-17.558, 5.702, 18.012], [-17.536, 5.719, 16.301], [-16.087, 4.892, 15.759], [-19.015, 6.55, 19.228], [-19.017, 8.2, 20.477], [-19.016, 8.199, 22.222], [-17.58, 7.366, 22.738], [-19.022, 8.209, 17.881], [-19.028, 8.194, 15.955], [-17.456, 7.369, 15.764], [-20.449, 9.028, 19.235], [-20.455, 10.694, 20.504], [-20.46, 10.698, 22.241], [-19.019, 9.86, 22.735], [-20.473, 10.708, 18.018], [-20.477, 10.721, 16.306], [-19.018, 9.987, 15.719], [-14.687, 4.033, 19.313], [-14.69, 5.702, 20.552], [-14.686, 5.702, 22.283], [-13.239, 4.871, 22.784], [-14.68, 5.697, 18.079], [-14.655, 5.699, 16.368], [-13.233, 4.842, 15.896], [-16.128, 6.536, 19.295], [-16.149, 8.204, 20.53], [-16.132, 8.204, 22.263], [-14.687, 7.374, 22.773], [-16.102, 8.206, 18.058], [-16.07, 8.198, 16.35], [-14.631, 7.354, 15.852], [-17.587, 9.032, 19.239], [-17.592, 10.692, 20.518], [-17.576, 10.7, 22.253], [-16.133, 9.871, 22.766], [-17.563, 10.723, 18.024], [-17.56, 10.729, 16.308], [-16.105, 9.87, 15.814], [-19.02, 11.542, 19.268], [-19.03, 13.203, 20.522], [-19.021, 13.203, 22.258], [-17.579, 12.367, 22.761], [-19.002, 13.221, 18.018], [-19.004, 13.221, 16.291], [-17.532, 12.404, 15.768], [-11.789, 4.029, 19.318], [-11.782, 5.701, 20.554], [-11.79, 5.701, 22.286], [-10.343, 4.866, 22.772], [-11.79, 5.697, 18.077], [-11.816, 5.688, 16.365], [-10.386, 4.857, 15.783], [-13.235, 6.531, 19.324], [-13.228, 8.204, 20.558], [-13.234, 8.205, 22.289], [-11.784, 7.372, 22.772], [-13.238, 8.198, 18.097], [-13.236, 8.207, 16.394], [-11.838, 7.343, 15.819], [-14.682, 9.036, 19.329], [-14.68, 10.708, 20.562], [-14.681, 10.707, 22.292], [-13.229, 9.876, 22.777], [-14.694, 10.698, 18.109], [-14.697, 10.709, 16.41], [-13.298, 9.861, 15.871], [-16.133, 11.535, 19.324], [-16.13, 13.207, 20.56], [-16.128, 13.208, 22.291], [-14.68, 12.377, 22.786], [-16.134, 13.198, 18.102], [-16.114, 13.208, 16.399], [-14.702, 12.355, 15.904], [-8.903, 4.031, 19.284], [-8.896, 5.699, 20.522], [-8.902, 5.696, 22.259], [-7.46, 4.856, 22.749], [-8.915, 5.697, 18.019], [-8.907, 5.689, 16.295], [-7.452, 4.882, 15.79], [-10.342, 6.532, 19.293], [-10.33, 8.21, 20.514], [-10.343, 8.201, 22.25], [-8.902, 7.365, 22.748], [-10.354, 8.183, 18.024], [-10.374, 8.162, 16.313], [-8.884, 7.366, 15.755], [-11.787, 9.035, 19.297], [-11.773, 10.706, 20.522], [-11.787, 10.704, 22.258], [-10.34, 9.87, 22.739], [-11.805, 10.698, 18.038], [-11.84, 10.677, 16.325], [-10.452, 9.798, 15.754], [-13.233, 11.54, 19.308], [-13.226, 13.208, 20.545], [-13.234, 13.206, 22.28], [-11.786, 12.37, 22.757], [-13.235, 13.208, 18.053], [-13.26, 13.193, 16.331], [-11.818, 12.351, 15.77], [-5.686, 8.145, 13.224], [-3.902, 5.362, 13.194], [-1.933, 2.695, 13.202], [0.027, -0.037, 13.212], [-8.545, 6.747, 13.347], [-6.416, 3.516, 13.342], [-4.73, 0.805, 13.439], [-10.913, 4.866, 13.239], [-9.13, 2.12, 13.225], [-7.276, -0.5, 13.436], [-3.319, 7.722, 11.829], [-1.44, 5.02, 11.85], [-9.67, -0.231, 11.843], [-10.696, 7.078, 11.776], [-6.126, 5.952, 11.806], [-4.202, 3.189, 11.767], [-2.312, 0.467, 11.802], [-8.752, 4.31, 11.784], [-6.933, 1.498, 11.723], [-5.043, -1.255, 11.77], [-11.124, 4.754, 10.108], [-9.246, 2.002, 10.108], [-7.368, -0.751, 10.108], [-8.379, 6.506, 10.108], [-3.756, 5.505, 10.108], [-1.878, 2.752, 10.108], [0.0, 0.0, 10.108], [-6.501, 3.753, 10.108], [-4.623, 1.001, 10.108], [-5.634, 8.257, 10.108], [-8.812, 4.254, 8.441], [-6.934, 1.501, 8.441], [-5.056, -1.251, 8.441], [-6.068, 6.005, 8.441], [-1.445, 5.004, 8.441], [-9.679, -0.25, 8.441], [-10.69, 7.006, 8.441], [-4.19, 3.253, 8.441], [-2.311, 0.5, 8.441], [-3.323, 7.757, 8.441], [-6.501, 3.753, 7.004], [-4.623, 1.001, 7.004], [-5.634, 8.257, 7.004], [-3.756, 5.505, 7.004], [-9.246, 2.002, 7.004], [-7.368, -0.751, 7.004], [-8.379, 6.506, 7.004], [-1.878, 2.752, 7.004], [0.0, 0.0, 7.004], [-11.124, 4.754, 7.004]]}}, {"contact_thickness": "6 planes", "contact_strains": [0.0186, -0.0199], "area_A2": 108.44, "weight": 0.5, "values": {"electron_barrier_eV": -0.023, "hole_barrier_eV": 2.4, "work_function_of_slab_underside_eV": 3.941, "vacuum_level_change_on_adding_sheet_eV": -0.5, "rigid_work_of_separation_J_per_m2": 0.923, "spacing_between_outer_planes_A": 2.514}, "largest_force_eV_per_A": 0.039, "structure_from_learned_potential": {"cell_A": [[-2.889, 10.009, 0.0], [-10.113, -2.502, 0.0], [0.0, 0.0, 31.444]], "symbols": ["Mo", "N", "Si", "N", "N", "Si", "N", "Mo", "N", "Si", "N", "N", "Si", "N", "Mo", "N", "Si", "N", "N", "Si", "N", "Mo", "N", "Si", "N", "N", "Si", "N", "Mo", "N", "Si", "N", "N", "Si", "N", "Mo", "N", "Si", "N", "N", "Si", "N", "Mo", "N", "Si", "N", "N", "Si", "N", "Mo", "N", "Si", "N", "N", "Si", "N", "Mo", "N", "Si", "N", "N", "Si", "N", "Mo", "N", "Si", "N", "N", "Si", "N", "Mo", "N", "Si", "N", "N", "Si", "N", "Mo", "N", "Si", "N", "N", "Si", "N", "Mo", "N", "Si", "N", "N", "Si", "N", "Mo", "N", "Si", "N", "N", "Si", "N", "Mo", "N", "Si", "N", "N", "Si", "N", "Ta", "Ta", "Ta", "Ta", "Ta", "Ta", "Ta", "Ta", "Ta", "Ta", "Ta", "Ta", "Ta", "Ta", "Ta", "Ta", "Ta", "Ta", "Ta", "Ta", "Ta", "Ta", "Ta", "Ta", "Ta", "Ta", "Ta", "Ta", "Ta", "Ta", "Ta", "Ta", "Ta", "Ta", "Ta", "Ta", "Ta", "Ta", "Ta", "Ta", "Ta", "Ta", "Ta", "Ta", "Ta", "Ta", "Ta", "Ta", "Ta", "Ta", "Ta", "Ta", "Ta", "Ta", "Ta", "Ta", "Ta", "Ta", "Ta", "Ta"], "positions_A": [[-16.597, 7.007, 20.945], [-16.598, 8.678, 22.198], [-16.592, 8.677, 23.932], [-15.146, 7.846, 24.44], [-16.593, 8.671, 19.691], [-16.553, 8.678, 18.014], [-15.132, 7.827, 17.499], [-18.04, 9.513, 20.922], [-18.046, 11.178, 22.182], [-18.038, 11.178, 23.919], [-16.593, 10.348, 24.433], [-18.024, 11.181, 19.644], [-17.99, 11.182, 17.958], [-16.542, 10.327, 17.445], [-19.48, 12.016, 20.898], [-19.492, 13.677, 22.171], [-19.483, 13.677, 23.911], [-18.04, 12.846, 24.425], [-19.46, 13.69, 19.606], [-19.445, 13.691, 17.912], [-17.973, 12.848, 17.37], [-13.692, 7.008, 20.95], [-13.69, 8.678, 22.202], [-13.698, 8.676, 23.938], [-12.249, 7.842, 24.43], [-13.684, 8.682, 19.679], [-13.713, 8.676, 17.997], [-12.285, 7.826, 17.358], [-15.139, 9.508, 20.954], [-15.138, 11.18, 22.206], [-15.143, 11.18, 23.94], [-13.694, 10.347, 24.434], [-15.137, 11.18, 19.702], [-15.152, 11.193, 18.028], [-13.745, 10.344, 17.384], [-16.589, 12.008, 20.956], [-16.588, 13.681, 22.21], [-16.589, 13.682, 23.943], [-15.14, 12.85, 24.439], [-16.597, 13.676, 19.721], [-16.585, 13.699, 18.053], [-15.19, 12.851, 17.451], [-18.04, 14.51, 20.954], [-18.038, 16.183, 22.208], [-18.035, 16.184, 23.941], [-16.587, 15.352, 24.444], [-18.046, 16.176, 19.72], [-18.013, 16.194, 18.049], [-16.606, 15.347, 17.507], [-10.805, 7.006, 20.924], [-10.801, 8.677, 22.172], [-10.808, 8.672, 23.911], [-9.366, 7.836, 24.411], [-10.821, 8.664, 19.635], [-10.815, 8.65, 17.958], [-9.359, 7.845, 17.344], [-12.248, 9.508, 20.93], [-12.243, 11.18, 22.174], [-12.252, 11.176, 23.914], [-10.808, 10.341, 24.412], [-12.257, 11.162, 19.627], [-12.261, 11.141, 17.946], [-10.799, 10.31, 17.33], [-13.69, 12.01, 20.934], [-13.687, 13.68, 22.184], [-13.696, 13.678, 23.922], [-12.25, 12.844, 24.413], [-13.693, 13.672, 19.642], [-13.714, 13.648, 17.959], [-12.263, 12.808, 17.329], [-15.135, 14.514, 20.944], [-15.133, 16.183, 22.196], [-15.142, 16.182, 23.933], [-13.694, 15.347, 24.422], [-15.128, 16.186, 19.664], [-15.158, 16.166, 17.979], [-13.718, 15.316, 17.343], [-7.919, 7.012, 20.892], [-7.932, 8.674, 22.166], [-7.926, 8.672, 23.907], [-6.483, 7.839, 24.419], [-7.904, 8.694, 19.599], [-7.904, 8.692, 17.905], [-6.425, 7.869, 17.338], [-9.362, 9.514, 20.891], [-9.373, 11.179, 22.158], [-9.369, 11.174, 23.9], [-7.927, 10.34, 24.413], [-9.361, 11.196, 19.593], [-9.359, 11.198, 17.904], [-7.884, 10.388, 17.327], [-10.808, 12.015, 20.891], [-10.81, 13.68, 22.155], [-10.811, 13.676, 23.897], [-9.37, 12.841, 24.407], [-10.818, 13.693, 19.596], [-10.819, 13.698, 17.91], [-9.343, 12.896, 17.315], [-12.252, 14.513, 20.905], [-12.249, 16.181, 22.164], [-12.254, 16.178, 23.904], [-10.812, 15.342, 24.407], [-12.269, 16.18, 19.623], [-12.269, 16.185, 17.944], [-10.808, 15.392, 17.318], [-5.704, 8.24, 14.999], [-3.771, 5.47, 15.052], [-1.853, 2.737, 15.041], [0.059, 0.022, 14.995], [-8.355, 6.432, 15.04], [-6.514, 3.655, 15.006], [-4.666, 0.937, 14.986], [-11.086, 4.838, 14.982], [-9.234, 2.131, 14.998], [-7.383, -0.658, 15.035], [-3.327, 7.736, 13.533], [-1.433, 4.979, 13.543], [-9.669, -0.248, 13.534], [-10.686, 7.026, 13.521], [-6.074, 6.011, 13.534], [-4.201, 3.276, 13.534], [-2.314, 0.515, 13.517], [-8.814, 4.271, 13.496], [-6.935, 1.498, 13.498], [-5.061, -1.26, 13.519], [-11.124, 4.754, 11.842], [-9.246, 2.002, 11.842], [-7.368, -0.751, 11.842], [-8.379, 6.506, 11.842], [-3.756, 5.505, 11.842], [-1.878, 2.752, 11.842], [0.0, 0.0, 11.842], [-6.501, 3.753, 11.842], [-4.623, 1.001, 11.842], [-5.634, 8.257, 11.842], [-8.812, 4.254, 10.106], [-6.934, 1.501, 10.106], [-5.056, -1.251, 10.106], [-6.068, 6.005, 10.106], [-1.445, 5.004, 10.106], [-9.679, -0.25, 10.106], [-10.69, 7.006, 10.106], [-4.19, 3.253, 10.106], [-2.311, 0.5, 10.106], [-3.323, 7.757, 10.106], [-6.501, 3.753, 8.447], [-4.623, 1.001, 8.447], [-5.634, 8.257, 8.447], [-3.756, 5.505, 8.447], [-9.246, 2.002, 8.447], [-7.368, -0.751, 8.447], [-8.379, 6.506, 8.447], [-1.878, 2.752, 8.447], [0.0, 0.0, 8.447], [-11.124, 4.754, 8.447], [-4.19, 3.253, 7.0], [-2.311, 0.5, 7.0], [-3.323, 7.757, 7.0], [-1.445, 5.004, 7.0], [-6.934, 1.501, 7.0], [-5.056, -1.251, 7.0], [-6.068, 6.005, 7.0], [-9.679, -0.25, 7.0], [-10.69, 7.006, 7.0], [-8.812, 4.254, 7.0]]}, "structure_after_dft": {"cell_A": [[-2.889, 10.009, 0.0], [-10.113, -2.502, 0.0], [0.0, 0.0, 31.444]], "symbols": ["Mo", "N", "Si", "N", "N", "Si", "N", "Mo", "N", "Si", "N", "N", "Si", "N", "Mo", "N", "Si", "N", "N", "Si", "N", "Mo", "N", "Si", "N", "N", "Si", "N", "Mo", "N", "Si", "N", "N", "Si", "N", "Mo", "N", "Si", "N", "N", "Si", "N", "Mo", "N", "Si", "N", "N", "Si", "N", "Mo", "N", "Si", "N", "N", "Si", "N", "Mo", "N", "Si", "N", "N", "Si", "N", "Mo", "N", "Si", "N", "N", "Si", "N", "Mo", "N", "Si", "N", "N", "Si", "N", "Mo", "N", "Si", "N", "N", "Si", "N", "Mo", "N", "Si", "N", "N", "Si", "N", "Mo", "N", "Si", "N", "N", "Si", "N", "Mo", "N", "Si", "N", "N", "Si", "N", "Ta", "Ta", "Ta", "Ta", "Ta", "Ta", "Ta", "Ta", "Ta", "Ta", "Ta", "Ta", "Ta", "Ta", "Ta", "Ta", "Ta", "Ta", "Ta", "Ta", "Ta", "Ta", "Ta", "Ta", "Ta", "Ta", "Ta", "Ta", "Ta", "Ta", "Ta", "Ta", "Ta", "Ta", "Ta", "Ta", "Ta", "Ta", "Ta", "Ta", "Ta", "Ta", "Ta", "Ta", "Ta", "Ta", "Ta", "Ta", "Ta", "Ta", "Ta", "Ta", "Ta", "Ta", "Ta", "Ta", "Ta", "Ta", "Ta", "Ta"], "positions_A": [[-16.614, 6.723, 21.014], [-16.617, 8.393, 22.251], [-16.614, 8.394, 23.982], [-15.167, 7.562, 24.482], [-16.607, 8.387, 19.78], [-16.584, 8.388, 18.072], [-15.163, 7.529, 17.59], [-18.055, 9.227, 20.996], [-18.077, 10.895, 22.228], [-18.06, 10.895, 23.961], [-16.615, 10.066, 24.471], [-18.027, 10.897, 19.76], [-17.999, 10.887, 18.054], [-16.56, 10.041, 17.548], [-19.517, 11.722, 20.936], [-19.52, 13.382, 22.217], [-19.504, 13.392, 23.952], [-18.061, 12.563, 24.465], [-19.49, 13.415, 19.727], [-19.489, 13.421, 18.013], [-18.037, 12.559, 17.516], [-13.716, 6.721, 21.015], [-13.71, 8.393, 22.25], [-13.718, 8.392, 23.983], [-12.271, 7.557, 24.468], [-13.719, 8.389, 19.771], [-13.745, 8.379, 18.059], [-12.314, 7.55, 17.473], [-15.162, 9.222, 21.021], [-15.154, 10.895, 22.255], [-15.162, 10.896, 23.986], [-13.712, 10.063, 24.468], [-15.167, 10.89, 19.792], [-15.166, 10.896, 18.089], [-13.766, 10.035, 17.508], [-16.61, 11.727, 21.028], [-16.606, 13.399, 22.261], [-16.609, 13.398, 23.991], [-15.157, 12.567, 24.473], [-16.621, 13.389, 19.807], [-16.628, 13.397, 18.11], [-15.228, 12.552, 17.56], [-18.06, 14.226, 21.024], [-18.057, 15.898, 22.259], [-18.056, 15.899, 23.99], [-16.608, 15.068, 24.484], [-18.061, 15.889, 19.802], [-18.042, 15.897, 18.102], [-16.632, 15.042, 17.596], [-10.832, 6.722, 20.98], [-10.825, 8.39, 22.219], [-10.83, 8.388, 23.956], [-9.389, 7.547, 24.446], [-10.842, 8.388, 19.713], [-10.836, 8.384, 17.988], [-9.377, 7.577, 17.482], [-12.27, 9.224, 20.988], [-12.258, 10.902, 22.209], [-12.271, 10.893, 23.945], [-10.83, 10.056, 24.445], [-12.283, 10.875, 19.718], [-12.301, 10.856, 18.009], [-10.809, 10.061, 17.449], [-13.715, 11.726, 20.992], [-13.7, 13.397, 22.217], [-13.715, 13.395, 23.953], [-12.269, 12.56, 24.435], [-13.734, 13.39, 19.732], [-13.765, 13.367, 18.021], [-12.387, 12.485, 17.44], [-15.16, 14.231, 21.004], [-15.154, 15.899, 22.241], [-15.162, 15.897, 23.976], [-13.715, 15.061, 24.453], [-15.163, 15.899, 19.746], [-15.188, 15.884, 18.023], [-13.741, 15.044, 17.46], [-7.946, 6.727, 20.968], [-7.956, 8.388, 22.222], [-7.947, 8.388, 23.958], [-6.505, 7.552, 24.46], [-7.928, 8.406, 19.72], [-7.927, 8.406, 17.995], [-6.458, 7.59, 17.471], [-9.39, 9.226, 20.966], [-9.401, 10.9, 22.203], [-9.392, 10.892, 23.939], [-7.952, 10.057, 24.454], [-9.372, 10.894, 19.715], [-9.35, 10.914, 18.005], [-7.902, 10.084, 17.464], [-10.831, 11.747, 20.923], [-10.834, 13.394, 22.175], [-10.832, 13.392, 23.92], [-9.395, 12.559, 24.436], [-10.836, 13.403, 19.576], [-10.836, 13.391, 17.555], [-9.256, 12.553, 17.467], [-12.261, 14.22, 20.929], [-12.271, 15.887, 22.201], [-12.276, 15.891, 23.937], [-10.835, 15.054, 24.434], [-12.288, 15.904, 19.717], [-12.287, 15.918, 18.009], [-10.832, 15.2, 17.416], [-5.751, 8.155, 14.899], [-3.787, 5.44, 14.91], [-1.849, 2.74, 14.92], [0.183, 0.07, 14.937], [-8.331, 6.31, 15.036], [-6.633, 3.572, 15.106], [-4.688, 0.902, 14.933], [-11.017, 4.867, 14.944], [-9.179, 2.231, 15.107], [-7.512, -0.553, 15.033], [-3.32, 7.766, 13.52], [-1.44, 5.026, 13.513], [-9.686, -0.189, 13.479], [-10.647, 7.055, 13.472], [-6.08, 5.95, 13.479], [-4.191, 3.222, 13.485], [-2.308, 0.477, 13.508], [-8.81, 4.254, 13.417], [-6.939, 1.491, 13.46], [-5.101, -1.296, 13.496], [-11.124, 4.754, 11.844], [-9.246, 2.002, 11.844], [-7.368, -0.751, 11.844], [-8.379, 6.506, 11.844], [-3.756, 5.505, 11.844], [-1.878, 2.752, 11.844], [0.0, 0.0, 11.844], [-6.501, 3.753, 11.844], [-4.623, 1.001, 11.844], [-5.634, 8.257, 11.844], [-8.812, 4.254, 10.124], [-6.934, 1.501, 10.124], [-5.056, -1.251, 10.124], [-6.068, 6.005, 10.124], [-1.445, 5.004, 10.124], [-9.679, -0.25, 10.124], [-10.69, 7.006, 10.124], [-4.19, 3.253, 10.124], [-2.311, 0.5, 10.124], [-3.323, 7.757, 10.124], [-6.501, 3.753, 8.492], [-4.623, 1.001, 8.492], [-5.634, 8.257, 8.492], [-3.756, 5.505, 8.492], [-9.246, 2.002, 8.492], [-7.368, -0.751, 8.492], [-8.379, 6.506, 8.492], [-1.878, 2.752, 8.492], [0.0, 0.0, 8.492], [-11.124, 4.754, 8.492], [-4.19, 3.253, 7.036], [-2.311, 0.5, 7.036], [-3.323, 7.757, 7.036], [-1.445, 5.004, 7.036], [-6.934, 1.501, 7.036], [-5.056, -1.251, 7.036], [-6.068, 6.005, 7.036], [-9.679, -0.25, 7.036], [-10.69, 7.006, 7.036], [-8.812, 4.254, 7.036]]}}], "notes_on_the_results": {"notes": ["in the slab's own method the sheet's conduction edge lies at −0.10 eV from the Fermi level, so with 0.1 eV of smearing electrons enter that band and hold the Fermi level there; the electron barrier uses HSE06's edge with its spin–orbit shift, which lies at +0.07 eV from that one", "a bond in the sheet has changed by over 10%, so the barriers only say where the free sheet's edges would lie"]}, "run_times": ["starting structure from the learned potential PET-MAD, 2 runs (155 to 165 atoms): 105 to 165 s each on 16 vCPUs (AMD EPYC).", "r²SCAN+rVV10 relaxation in our DFT code, 3 runs (155 to 165 atoms): 232 to 2,496 s each on 60 vCPUs (AMD EPYC).", "r²SCAN+rVV10 single point in our DFT code, 2 runs (155 to 165 atoms): 191 to 233 s each on 60 vCPUs (AMD EPYC).", "r²SCAN+rVV10 single points on the whole and its two parts in our DFT code, 2 runs (155 to 165 atoms): 275 to 304 s each on 60 vCPUs (AMD EPYC)."]}